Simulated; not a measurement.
{"formula": "SrCaMo2O8", "space_group": "I-4m2", "property": "infrared spectrum", "method": {"name": "r²SCAN, from the harmonic vibrations at Γ and the Born charges", "program": "dft", "known_error": "In our tests of r²SCAN on 200 measured infrared and Raman lines of 41 crystals, half of the frequencies were within 1.6% and nine in ten within 7%, soft ones worst, but no intensity was compared with a measurement."}, "notes": ["By symmetry, the optical modes are 4A1 + 2B1, seen in Raman spectra alone; 7B2 + 9E, seen in both Raman and infrared spectra; and 2A2, seen in neither.", "Only a few kinds of bond are examined in naming a mode's motion, so it may also stretch others.", "The lines are at their harmonic, transverse frequencies. Stability away from Γ wasn't calculated. Intensities are areas, averaged over directions and for a mole of the formula as it's written. A relative one has the largest as 100, and is null where symmetry forbids the line. Brackets give the direction of the field that is absorbed. Only the main shares of the kinetic energy are given.", "The remaining notes are on the crystal's structure and ground state.", "In a wide-gap oxide of Ti, V, Nb, Ta, Mo or W, the gap in r²SCAN is typically 0 to 15% below the measured edge of absorption, by our tests."], "values": {"infrared_active_lines": 16, "strongest_line_cm-1": 831, "its_intensity_km_per_mol": 3278, "total_intensity_km_per_mol": 7244, "highest_polar_longitudinal_frequency_cm-1": 946, "lines": [{"frequency_cm-1": 56, "symmetry": "A2", "relative_intensity": null, "raman_active": false, "kinetic_energy": "O 100%", "motion": "turns MoO₄ groups"}, {"frequency_cm-1": 82, "symmetry": "E (⊥ c)", "relative_intensity": 0, "raman_active": true, "kinetic_energy": "O 58%, Sr 23%", "motion": "turns MoO₄ groups"}, {"frequency_cm-1": 93, "symmetry": "E (⊥ c)", "relative_intensity": 0, "raman_active": true, "kinetic_energy": "O 52%, Mo 44%", "motion": "shifts MoO₄ groups"}, {"frequency_cm-1": 116, "symmetry": "B2 (∥ c)", "relative_intensity": 0, "raman_active": true, "kinetic_energy": "Mo 47%, O 26%, Sr 22%", "motion": "shifts MoO₄ groups"}, {"frequency_cm-1": 144, "symmetry": "A2", "relative_intensity": null, "raman_active": false, "kinetic_energy": "O 100%", "motion": "turns MoO₄ groups"}, {"frequency_cm-1": 160, "symmetry": "B2 (∥ c)", "relative_intensity": 12, "raman_active": true, "kinetic_energy": "Ca 80%"}, {"frequency_cm-1": 167, "symmetry": "E (⊥ c)", "relative_intensity": 9, "raman_active": true, "kinetic_energy": "Ca 41%, O 33%, Mo 16%"}, {"frequency_cm-1": 187, "symmetry": "B2 (∥ c)", "relative_intensity": 10, "raman_active": true, "kinetic_energy": "Sr 54%, O 23%, Mo 21%"}, {"frequency_cm-1": 197, "symmetry": "E (⊥ c)", "relative_intensity": 7, "raman_active": true, "kinetic_energy": "O 58%, Ca 34%"}, {"frequency_cm-1": 206, "symmetry": "E (⊥ c)", "relative_intensity": 3, "raman_active": true, "kinetic_energy": "Sr 44%, O 41%"}, {"frequency_cm-1": 272, "symmetry": "B1", "relative_intensity": null, "raman_active": true, "kinetic_energy": "O 100%", "motion": "bends MoO₄ groups"}, {"frequency_cm-1": 282, "symmetry": "E (⊥ c)", "relative_intensity": 5, "raman_active": true, "kinetic_energy": "O 82%, Mo 17%", "motion": "bends MoO₄ groups"}, {"frequency_cm-1": 328, "symmetry": "A1", "relative_intensity": null, "raman_active": true, "kinetic_energy": "O 100%", "motion": "bends MoO₄ groups"}, {"frequency_cm-1": 329, "symmetry": "B1", "relative_intensity": null, "raman_active": true, "kinetic_energy": "O 100%", "motion": "bends MoO₄ groups"}, {"frequency_cm-1": 343, "symmetry": "E (⊥ c)", "relative_intensity": 0, "raman_active": true, "kinetic_energy": "O 87%", "motion": "bends MoO₄ groups"}, {"frequency_cm-1": 355, "symmetry": "B2 (∥ c)", "relative_intensity": 2, "raman_active": true, "kinetic_energy": "O 71%, Mo 25%", "motion": "bends MoO₄ groups"}, {"frequency_cm-1": 377, "symmetry": "A1", "relative_intensity": null, "raman_active": true, "kinetic_energy": "O 100%", "motion": "bends MoO₄ groups"}, {"frequency_cm-1": 409, "symmetry": "B2 (∥ c)", "relative_intensity": 0, "raman_active": true, "kinetic_energy": "O 80%, Mo 18%", "motion": "bends MoO₄ groups"}, {"frequency_cm-1": 826, "symmetry": "B2 (∥ c)", "relative_intensity": 20, "raman_active": true, "kinetic_energy": "O 78%, Mo 22%", "motion": "stretches Mo–O antisymmetrically"}, {"frequency_cm-1": 831, "symmetry": "E (⊥ c)", "relative_intensity": 100, "raman_active": true, "kinetic_energy": "O 80%, Mo 20%", "motion": "stretches Mo–O antisymmetrically"}, {"frequency_cm-1": 860, "symmetry": "B2 (∥ c)", "relative_intensity": 41, "raman_active": true, "kinetic_energy": "O 78%, Mo 21%", "motion": "stretches Mo–O antisymmetrically"}, {"frequency_cm-1": 866, "symmetry": "E (⊥ c)", "relative_intensity": 13, "raman_active": true, "kinetic_energy": "O 81%, Mo 19%", "motion": "stretches Mo–O antisymmetrically"}, {"frequency_cm-1": 922, "symmetry": "A1", "relative_intensity": null, "raman_active": true, "kinetic_energy": "O 100%", "motion": "stretches Mo–O symmetrically"}, {"frequency_cm-1": 951, "symmetry": "A1", "relative_intensity": null, "raman_active": true, "kinetic_energy": "O 100%", "motion": "stretches Mo–O symmetrically"}]}, "structure": {"cell": {"a": 7.53, "c": 6.707}, "sites": [["Sr", "2a", 0, 0, 0], ["Ca", "2c", 0, 0.5, 0.25], ["Mo", "2b", 0, 0, 0.5], ["Mo", "2d", 0, 0.5, 0.75], ["O", "8i", 0.187, 0, 0.6598], ["O", "8i", 0.3184, 0, 0.084]], "relaxed_in": "r²SCAN", "starting_structure": "a calculated one from the Alexandria database"}, "ground_state": {"method": "r²SCAN", "program": "dft", "energy_above_hull_meV_per_atom": 51, "magnetic_order": "none"}, "notes_on_the_results": {"notes": ["The Born charges, as means over directions and each element's atoms, are 2.80 for Sr, 2.85 for Ca, 3.69 for Mo and −1.63 for O. A line's dipole needn't follow from the mean Born charges, since their principal values run from −3.16 to −0.71 for O."]}, "run_times": {"this_property": ["r²SCAN DFPT Γ-point phonons, permittivity and Born charges with their ground state (12 atoms, 45 k-points, further k-points of its own for the field's response): 24 s on 16 vCPUs (Intel Xeon)."]}}